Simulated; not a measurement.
{"formula": "Ca3Mn2CmO8", "space_group": "P4mm", "property": "orbital make-up of the electronic states", "method": {"name": "r²SCAN+U (U = 1.7 eV on Mn), with Löwdin's projections of the states", "program": "our DFT code", "known_error": "In our tests on eleven compounds of Cr to Ni, VASP's U, which acts on other orbitals than our DFT code's, gave the d states 1 to 9 points more of the valence edge, in one made the lowest empty state another band's, and moved the d states' centre up by up to 0.4 eV and the anion's p down by up to 0.6 in the five where those were compared, while another choice of orbitals often changes a share by 10 to 60% of itself."}, "notes": ["Our DFT code projects the states on free atoms' orbitals, made orthogonal by Löwdin's method, and our own script averages over energy, so counts and shares are approximate.", "A shell's centre is the mean energy of the middle 80% of its filled states, over all its element's atoms, and its marks are the means around their 10% and 90% points. Its count includes its share of the bonds, so a formally empty shell has one too.", "What a shell has below the lowest energy that is counted, as in the 2s bands of N, O and F, is left out, so its count can be short.", "Energies are from the Fermi level, and states are counted down to −12 eV. A shell may have gaps between its marks, so its centre is a mean and needn't be a level. Weight in a distant band can pull a mark far out, and the centre too.", "The U lowers the filled states of the shell that it acts on and raises the empty ones, so these figures depend on its size.", "In reality the 5f states of Cm are much changed by spin–orbit coupling and by correlation, which are left out, so their figures are only a rough guide.", "Densities of states are of both spins, and are converged to about 5%, except beside narrow peaks and in dips. Those at the Fermi level are averaged over about 0.1 eV, so beside a steep edge they take in its tail.", "The rest of the states lies in shells that aren't named, such as most elements' outer s, or in no orbital, as between the atoms. Most metals' empty p shells aren't projected on, so their neighbours' counts and shares take in part of that weight.", "The empty d shell of Ca is projected on for the shares, and not for the counts.", "The d shells of Ca and Cm are wide enough to take in part of the neighbours' states, so their weight in the filled states and at the Fermi level can be too high.", "The remaining notes are on the crystal's structure and ground state.", "Nearly all the compounds of Cm from which the hull is built are copies of like elements' compounds, so a missing competing phase is likelier than usual.", "r²SCAN+U can choose the wrong magnetic order, or give one to a crystal that really has none."], "caution": "The crystal's structure or ground state is in some doubt; see the notes after the results.", "values": {"filled_shells": {"Mn 3d": {"electrons_per_atom": 4.9, "centre_eV": -5.03, "lower_mark_eV": -7.2, "upper_mark_eV": -1.9}, "Cm 6d": {"electrons_per_atom": 1.2, "centre_eV": -4.66, "lower_mark_eV": -6.8, "upper_mark_eV": -2.7}, "Cm 5f": {"electrons_per_atom": 7.1, "centre_eV": -2.85, "lower_mark_eV": -4.0, "upper_mark_eV": -2.1}, "O 2p": {"electrons_per_atom": 5.1, "centre_eV": -4.1, "lower_mark_eV": -6.6, "upper_mark_eV": -2.3}}, "states_at_the_fermi_level_per_eV_per_atom": 0.056, "mean_states_per_eV_per_atom_in_ranges_from_the_fermi_level": {"−1.5 to 0 eV": 0.045, "−0.3 to 0 eV": 0.051, "0 to 0.3 eV": 0.057, "0 to 1.5 eV": 0.092}, "shares_at_the_fermi_level_percent": {"Mn 3d": 56, "O 2p": 33, "Ca 3d": 1, "Cm 5f": 1, "the rest": 8}, "states_at_the_fermi_level_per_eV_per_atom_of_its_element": {"Ca 3d": 0.004, "Mn 3d": 0.22, "Cm 6d": 0.004, "Cm 5f": 0.005, "O 2p": 0.033}}, "structure": {"cell": {"a": 3.795, "c": 11.766}, "sites": [["Ca", "1a", 0, 0, 0], ["Ca", "1a", 0, 0, 0.2754], ["Ca", "1b", 0.5, 0.5, 0.4851], ["Mn", "1a", 0, 0, 0.6297], ["Mn", "1b", 0.5, 0.5, 0.1367], ["Cm", "1b", 0.5, 0.5, 0.7783], ["O", "1a", 0, 0, 0.4692], ["O", "1a", 0, 0, 0.8027], ["O", "1b", 0.5, 0.5, 0.2985], ["O", "1b", 0.5, 0.5, 0.9666], ["O", "2c", 0.5, 0, 0.1336], ["O", "2c", 0.5, 0, 0.6389]], "relaxed_in": "r²SCAN+U (U = 1.7 eV on Mn)", "starting_structure": "a guess, made by putting other elements into another crystal's structure, with its cell estimated from like compounds, by learned potentials and a fit to DFT's volumes"}, "ground_state": {"method": "r²SCAN+U", "program": "our DFT code", "energy_above_hull_meV_per_atom": 27, "magnetic_order": "ferrimagnetic", "kind_of_order_is_decided_in_this_method": false}, "notes_on_the_results": {"notes": ["Within 1.5 eV of the Fermi level the density of states, per eV and atom and averaged over about 0.1 eV, is highest (0.16) at the upper end of that range. Within 1.5 eV of the Fermi level it is lowest (0.014) at the lower end of that range.", "The remaining notes are on the crystal's structure and ground state.", "The magnetic order is undecided, since the lowest states are too close to rank with confidence.", "The Mn ions lie on a symmetry axis and, by a rough count from the net moment, may have their d level partly filled, and no run started from a Jahn–Teller distortion that alternates from ion to ion. So r²SCAN+U could have missed a gap that needs such a distortion, or an order of the orbitals or charges.", "The electrons with a U may settle in several states, and this is the lowest that a search found in this cell.", "The crystal comes out as a metal with its U, which suits insulators: a U favours moments, and an order of charges or orbitals that would open a gap can be missed."]}, "run_times": {"this_property": ["Our DFT code, r²SCAN+U single point with density of states, 2 runs (14 atoms, 243 k-points, 1,734-point k-mesh for the density of states, spin-polarised): 1.7 to 2.2 min each on 16 vCPUs (Intel Xeon).", "Of these, the runs added for the analysis of the shells (methods run: r²SCAN+U) used 28 vCPU-minutes.", "Of these, the runs added for the analysis of the Fermi level (methods run: r²SCAN+U) used 35 vCPU-minutes.", "A calculation may also rest on runs that weren't added for it."]}}